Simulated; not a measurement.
{"formula": "TlPrMo2O8", "space_group": "Pbcn", "property": "electric field gradients and quadrupole couplings", "method": {"name": "r²SCAN", "program": "our DFT code", "known_error": "In our tests on 74 crystals, 83 quadrupole couplings of various elements lay typically 10% from the measured ones, and within 25% four times in five, though small ones can be far off."}, "notes": ["The gradients are for atoms at rest. Vzz is the tensor's principal value of largest size. A coupling is the size of eQVzz/h, for the isotope's tabulated quadrupole moment Q (Stone, IAEA, INDC(NDS)-0833, 2021). A site's number counts its element's sites in the structure's order.", "Spin–orbit coupling is left out, which can move the gradients at and beside Tl. In our tests it moved some heavy elements' by next to nothing, and Bi's in Bi₂Se₃ by over half.", "We haven't compared a gradient at Tl with measurement, so the known error doesn't cover it.", "Any hyperfine field from the 4f moments of Pr is left out.", "The remaining notes are on the crystal's structure and ground state.", "Pr is calculated as trivalent, with its 4f electrons held in the core, so their moment and levels are left out. Its PAW file is pslibrary's, regenerated with an added f projector that was set by agreement with VASP.", "Pr's filled 4f level can really lie above the anions' bands, and narrow the gap greatly.", "The gap in r²SCAN is usually too narrow, unless a real 4f level lies inside it.", "The ground state's values with spin–orbit coupling are our DFT code's without it, plus the changes that VASP finds in r²SCAN, since our DFT code can't add it with our PAW files that hold 4f electrons in the core."], "caution": "Some of these results are doubtful; see the notes after them.", "structure": {"cell": {"a": 5.204, "b": 18.63, "c": 8.302}, "sites": [["Tl", "4c", 0, 0.2323, 0.25], ["Pr", "4c", 0, 0.9915, 0.25], ["Mo", "8d", 0.0167, 0.3966, 0.5209], ["O", "8d", 0.1096, 0.3109, 0.9702], ["O", "8d", 0.2148, 0.3977, 0.3486], ["O", "8d", 0.2338, 0.407, 0.6866], ["O", "8d", 0.2447, 0.4618, 0.001]], "relaxed_in": "r²SCAN", "starting_structure": "a calculated one from the Materials Project"}, "values": {"sites": {"Tl": {"Vzz_1e21_V_per_m2": -5.2, "asymmetry": 0.86}, "Pr": {"Vzz_1e21_V_per_m2": null}, "Mo": {"Vzz_1e21_V_per_m2": -8.31, "asymmetry": 0.41, "isotope": "95Mo", "quadrupole_coupling_size_MHz": 4.42, "highest_NQR_line_MHz": 1.29}, "O1": {"Vzz_1e21_V_per_m2": -0.77, "asymmetry": 0.95, "Vzz_axis": "at 85° to its shortest bond (to Mo)", "isotope": "17O", "quadrupole_coupling_size_MHz": 0.479, "highest_NQR_line_MHz": 0.128}, "O2": {"Vzz_1e21_V_per_m2": 2.19, "asymmetry": 0.74, "Vzz_axis": "at 13° to its shortest bond (to Mo)", "isotope": "17O", "quadrupole_coupling_size_MHz": 1.36, "highest_NQR_line_MHz": 0.375}, "O3": {"Vzz_1e21_V_per_m2": 2.7, "asymmetry": 0.7, "Vzz_axis": "towards a neighbouring Mo", "isotope": "17O", "quadrupole_coupling_size_MHz": 1.67, "highest_NQR_line_MHz": 0.464}, "O4": {"Vzz_1e21_V_per_m2": 3.06, "asymmetry": 0.7, "Vzz_axis": "towards a neighbouring Mo", "isotope": "17O", "quadrupole_coupling_size_MHz": 1.89, "highest_NQR_line_MHz": 0.526}}}, "ground_state": {"method": "r²SCAN", "program": "our DFT code", "energy_above_hull_meV_per_atom": 0, "magnetic_order_without_4f_moments": "none"}, "notes_on_the_results": {"notes": ["In 10²¹ V/m², Vzz comes out as −6.93 (asymmetry 0.73) at Pr. That isn't given as a value, since the 4f electrons are frozen as a round shell, which leaves out their own gradient.", "By Löwdin's projections, O2's p orbital along the axis of Vzz holds 1.54 electrons, and the two across it 1.64 each on average; O3's p orbital along the axis of Vzz holds 1.54 electrons, and the two across it 1.66 each on average; O4's p orbital along the axis of Vzz holds 1.56 electrons, and the two across it 1.68 each on average. These counts move charge from anions to cations, so they compare only between sites with like neighbours, and to about 0.03 electron. In our tests an imbalance of under 0.2 electron followed the gradient poorly.", "Where the asymmetry is near 1, Vzz's sign and axis say little."]}, "run_times": {"this_property": ["Our DFT code, r²SCAN single point with electric field gradients (48 atoms, 48 k-points): 33 s on 16 vCPUs (AMD EPYC).", "Our DFT code, r²SCAN single point (48 atoms, 48 k-points): 60 s on 16 vCPUs (AMD EPYC).", "Together these used 25 vCPU-minutes."]}}